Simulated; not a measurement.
{"formula": "NaBa2CuO4", "space_group": "P4/mmm", "property": "effective masses", "method": {"name": "r²SCAN without spin–orbit coupling or phonons, as the bare bands' conductivity masses, averaged over each edge's carriers at 300 K", "program": "The DFT code and BoltzTraP2 26.3.1", "known_error": "We have no test on the edges of a gap that may lie between d levels, whose masses depend strongly on the functional."}, "notes": ["A carrier's mass is the harmonic mean over directions.", "The distance to the next band is the least at one k-point, among the states within 0.1 eV of the edge.", "The remaining notes are on the crystal's structure and ground state.", "In our tests on oxides and fluorides of Cu or Ag that is beyond divalent, the gap in r²SCAN was typically 45 to 65% narrower than HSE06's, which may itself be too wide."], "caution": "Some of these results are doubtful; see the notes after them.", "structure": {"cell": {"a": 5.874, "c": 3.694}, "sites": [["Na", "1a", 0, 0, 0], ["Ba", "2e", 0, 0.5, 0.5], ["Cu", "1c", 0.5, 0.5, 0], ["O", "4j", 0.275, 0.275, 0]], "relaxed_in": "r²SCAN", "starting_structure": "a calculated one, made by putting other elements into a structure from the Materials Project or the Crystallography Open Database and relaxing it with the learned potential PET-OMat"}, "values": {"electron_mass_mₑ": 1.1, "electron_masses_by_direction_mₑ": {"in the ab plane": 0.71, "along c": 36}, "electron_density_of_states_mass_mₑ": 2.4, "effective_density_of_conduction_states_at_300_K_per_cm3": 9.6e+19, "conduction_bottom_at": "M", "distance_to_the_next_conduction_band_eV": 3.16, "hole_mass_mₑ": 2.1, "hole_masses_by_direction_mₑ": {"in the ab plane": 1.5, "along c": 12}, "hole_density_of_states_mass_mₑ": 2.8, "effective_density_of_valence_states_at_300_K_per_cm3": 1.2e+20, "valence_top_at": "Z", "distance_to_the_next_valence_band_eV": 0.22}, "ground_state": {"method": "r²SCAN", "program": "dft", "energy_above_hull_meV_per_atom": 28, "magnetic_order": "none"}, "notes_on_the_results": {"notes": ["The gap of these bands, 0.91 eV, is well under HSE06's with spin–orbit coupling, 2.12, but HSE06 can overstate the gaps of such compounds, so either may be the nearer.", "The remaining notes are on the crystal's structure and ground state.", "The crystal lies 28 meV per atom above another structure of this formula, one from our own calculations in space group I4/mmm."]}, "run_times": {"this_property": ["r²SCAN single point with band energies (8 atoms, 180 k-points, bands at 54 k-points): 8 s on 4 vCPUs (AMD EPYC).", "r²SCAN single point with band energies, 4 runs (8 atoms, 180 k-points): from 8 s (bands at 233 k-points) to 13 s (bands at 243 k-points) on 16 vCPUs (Intel Xeon), summing to 39 s.", "BoltzTraP2, band interpolation and Boltzmann transport (8 atoms, 5 bands, 490 irreducible k-points): 10 s on 4 vCPUs (AMD EPYC).", "Together these used 12 vCPU-minutes."]}}